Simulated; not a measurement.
{"formula": "K2CaZr3O8", "space_group": "R3m", "property": "Bader charges", "method": {"name": "r²SCAN, with Bader's analysis of the density", "program": "our DFT code", "known_error": "In our tests on over 100 crystals, our DFT code's and VASP's mean charges of an element differed by 0.01 e in the median, and by about 0.3 e at most, in perchlorates, where our DFT code's match a calculation with all the electrons."}, "notes": ["A Bader charge is not an oxidation state: in a salt it's usually smaller, and in an alloy it also counts how the atoms share the space.", "Our own script averages the atoms' charges, and gives any maximum of the density on a bond between two like atoms of a non-metal or metalloid to those atoms.", "The remaining notes are on the crystal's structure and ground state.", "The gap in r²SCAN is typically 20 to 30% too narrow, by our tests."], "structure": {"cell": {"a": 6.574, "c": 19.347}, "sites": [["K", "3a", 0, 0, 0], ["K", "3a", 0, 0, 0.354], ["Ca", "3a", 0, 0, 0.5212], ["Zr", "9b", 0.1653, 0.8347, 0.833], ["O", "3a", 0, 0, 0.2208], ["O", "3a", 0, 0, 0.7788], ["O", "9b", 0.1587, 0.8413, 0.1158], ["O", "9b", 0.186, 0.814, 0.5566]], "relaxed_in": "r²SCAN", "starting_structure": "a calculated one from the Alexandria database"}, "values": {"mean_charges_e": {"K": 0.86, "Ca": 1.55, "Zr": 2.61, "O": -1.39}, "mean_basin_volumes_Å3": {"K": 21.4, "Ca": 11.7, "Zr": 10.6, "O": 17.3}}, "ground_state": {"method": "r²SCAN", "program": "our DFT code", "energy_above_hull_meV_per_atom": 72, "magnetic_order": "none"}, "notes_on_the_results": {"notes": ["The basins leave out 7% of the cell, where the density is under 0.001 electrons per bohr³."]}, "run_times": {"this_property": ["Our DFT code, r²SCAN single point with Bader charges (14 atoms, 196 k-points): 30 s on 4 vCPUs (Intel Xeon)."]}}